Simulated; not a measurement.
{"formula": "PuTiO3Cl", "space_group": "C2/m", "property": "magnetic ground state among collinear orders", "method": {"name": "r²SCAN", "program": "dft", "known_error": "On compounds of Ce, Yb and the actinides in our tests, it told rightly whether a magnet has a net moment or is an antiferromagnet in 29 of 41, and gave moments to 30 of 43 that have no magnetic order."}, "notes": ["The moments are spins alone, and a site's is that within a sphere whose radius is about 0.4 of its atom's shortest bond.", "A label such as O2 counts that element's sites, in the structure's order.", "The values with spin–orbit coupling rest on a further run, with no atom moved and the spins started along c. All the others leave it out. A small change in an actinide's spin doesn't show that the coupling matters little.", "A partly filled 5f shell has several states in r²SCAN, and a calculation can end in one that is up to 0.1 eV per atom above the lowest, with another gap and another ranking of the magnetic orders.", "The moments on plutonium are the spins alone, without the orbital moment, which opposes the spin and is usually as large or larger. The real moments on plutonium, and their order, may be quite different, or they may vanish. With five 5f electrons plutonium's real moment is about 1 μB at most, and with six it is zero, so a larger spin here doesn't mean a larger real moment.", "r²SCAN puts the filled 5f levels of plutonium too high and the empty ones too low, so the real gap may be much wider than r²SCAN's, as it was by 1.5 to 2 eV in our tests of three dioxides.", "With spin–orbit coupling a gap in r²SCAN is usually too narrow, so it needn't be nearer the real one than the gap without."], "caution": "Some of these results are doubtful; see the notes after them.", "values": {"magnetic_order": "ferromagnetic", "kind_of_order_is_decided_in_this_method": false, "net_moment_μB_per_formula_unit": 5.0, "magnetisation_T": 0.61, "site_moments_μB": {"Pu": 4.26, "Ti": 0.05, "O2": -0.04}, "with_spin_orbit": {"sizes_of_spin_moments_μB": {"Pu": 4.09}, "net_spin_moment_μB_per_formula_unit": 4.85}, "without_it_on_the_same_k_points": {"sizes_of_spin_moments_μB": {"Pu": 4.26}, "net_spin_moment_μB_per_formula_unit": 5.0}}, "structure": {"cell": {"a": 9.737, "b": 3.969, "c": 10.268, "beta": 107.2}, "sites": [["Pu", "4i", 0.2163, 0, 0.2057], ["Ti", "4i", 0.3787, 0, 0.5633], ["O", "4i", 0.1672, 0, 0.4391], ["O", "4i", 0.3518, 0, 0.7355], ["O", "4i", 0.4222, 0, 0.3801], ["Cl", "4i", 0.1119, 0, 0.9001]], "relaxed_in": "r²SCAN", "starting_structure": "a guess, made by putting other elements into another crystal's structure, and relaxing or resizing it with learned potentials"}, "ground_state": {"method": "r²SCAN", "program": "dft", "energy_above_hull_meV_per_atom": 0}, "notes_on_the_results": {"notes": ["By their coarse meshes of k-points, the list's energies can be several meV off.", "The magnetic order is undecided, since the lowest states are too close to rank with confidence. One of them has opposed spins and no net moment, and the values are for another.", "This is the lowest state found from 12 collinear starts. The list's distances and energies, per Pu, are from rougher runs with fewer k-points, on the structure to which parallel spins first relaxed. With the two compared states relaxed and with the full k-points, the best other state lies 0.4 meV per Pu higher. The list leaves out further states, from 0.0 up."]}}